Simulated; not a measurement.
{"formula": "KZn4P3", "space_group": "R-3m", "property": "Seebeck coefficient against doping and temperature", "of": {"carriers": "holes"}, "method": {"name": "Boltzmann equation at a constant relaxation time, on r²SCAN's bands with spin–orbit coupling", "program": "The DFT code and BoltzTraP2 26.3.1", "known_error": "In our tests on 18 doped crystals with gaps under 1 eV in r²SCAN, it missed 76 measured coefficients by 24 μV/K in the median, and nine in ten by under 100. Our checks add no k-points between the lines that a note describes, so a value can occasionally be off by several times what they show, above all where many bands cross near an edge, as in a supercell."}, "notes": ["Each mass is that of one parabolic band with as many holes and the same conductivity or Seebeck coefficient. Those are of the holes alone, and count the undoped crystal's own among them.", "While one sign of carrier conducts, the coefficient depends on how the relaxation time changes with energy, and not on its length. The second set of values has scattering in proportion to the density of states, which in doped crystals missed measurements by more, nearly always falling short, and sometimes had the wrong sign.", "The highest power factor is sought among the dopings of 10¹⁷ to 10²¹ per cm³ that give the coefficient the carriers' own sign, and leave the Fermi level within 0.5 eV of the gap.", "Doping only moves the Fermi level in the static crystal's bands, which is crude at 10²¹ per cm³. Phonon drag and polarons are left out, and whether the crystal can be so doped or so heated isn't calculated."], "caution": "Some of these results are doubtful; see the notes after them.", "structure": {"cell": {"a": 4.015, "c": 34.23}, "sites": [["K", "3a", 0, 0, 0], ["Zn", "6c", 0, 0, 0.1964], ["Zn", "6c", 0, 0, 0.4134], ["P", "3b", 0, 0, 0.5], ["P", "6c", 0, 0, 0.265]], "relaxed_in": "r²SCAN", "starting_structure": "a measured one from the Crystallography Open Database"}, "values": {"net_doping_per_cm3": [1e+18, 1e+19, 1e+20, 1e+21], "seebeck_coefficient_microvolt_per_K": {"300 K": [503, 310, 136, 23], "600 K": [554, 393, 201, 51], "900 K": [-72, 352, 241, 82]}, "seebeck_coefficient_with_scattering_by_density_of_states_microvolt_per_K": {"300 K": [413, 229, 102, -7], "600 K": [526, 346, 170, 5], "900 K": [108, 354, 207, 24]}, "seebeck_coefficient_by_axis_microvolt_per_K": {"a": {"300 K": [506, 313, 139, 22], "600 K": [556, 396, 203, 50], "900 K": [-70, 354, 242, 79]}, "c": {"300 K": [451, 255, 67, 70], "600 K": [477, 315, 118, 177], "900 K": [-156, 278, 192, 234]}}, "conductivity_over_relaxation_time_1e18_per_ohm_m_s": {"300 K": [0.049, 0.49, 4.7, 38], "600 K": [0.048, 0.46, 4.5, 37], "900 K": [0.25, 0.49, 4.3, 36]}, "conductivity_over_relaxation_time_by_axis_1e18_per_ohm_m_s": {"a": {"300 K": [0.069, 0.68, 6.8, 57], "600 K": [0.069, 0.67, 6.6, 55], "900 K": [0.36, 0.72, 6.3, 53]}, "c": {"300 K": [0.0093, 0.089, 0.59, 0.75], "600 K": [0.0053, 0.05, 0.38, 1.2], "900 K": [0.023, 0.039, 0.28, 2.0]}}, "undoped_seebeck_coefficient_microvolt_per_K": {"600 K": -237, "900 K": -185}, "undoped_seebeck_coefficient_with_scattering_by_density_of_states_microvolt_per_K": {"600 K": 96, "900 K": 2}, "undoped_seebeck_coefficient_by_axis_microvolt_per_K": {"a": {"600 K": -236, "900 K": -183}, "c": {"600 K": -261, "900 K": -252}}, "undoped_conductivity_over_relaxation_time_1e18_per_ohm_m_s": {"600 K": 0.015, "900 K": 0.26}, "undoped_conductivity_over_relaxation_time_by_axis_1e18_per_ohm_m_s": {"a": {"600 K": 0.021, "900 K": 0.38}, "c": {"600 K": 0.0017, "900 K": 0.024}}, "undoped_carriers_of_each_sign_per_cm3": {"600 K": 1.2e+17, "900 K": 2.2e+18}, "fermi_level_below_the_valence_band_top_eV": {"300 K": [-0.07, -0.01, 0.07, 0.35], "600 K": [-0.22, -0.1, 0.04, 0.34], "900 K": [-0.3, -0.2, 0.0, 0.32]}, "conductivity_mass_in_electron_masses": {"300 K": [0.58, 0.58, 0.59, 0.74], "600 K": [0.61, 0.61, 0.62, 0.76], "900 K": [0.64, 0.64, 0.65, 0.79]}, "seebeck_mass_in_electron_masses": {"300 K": [1.1, 1.1, 1.1, 0.75], "600 K": [1.1, 1.1, 1.0, 0.86], "900 K": [1.0, 1.0, 0.99, 0.95]}, "highest_power_factor_over_relaxation_time_1e10_W_per_m_K2_s": {"300 K": 8.8, "600 K": 19, "900 K": 30}, "doping_at_that_power_factor_per_cm3": {"300 K": 9e+19, "600 K": 2e+20, "900 K": 3e+20}, "seebeck_coefficient_at_that_power_factor_microvolt_per_K": {"300 K": 141, "600 K": 161, "900 K": 162}, "gap_of_these_bands_eV": 0.72}, "ground_state": {"method": "r²SCAN", "program": "dft", "energy_above_hull_meV_per_atom": 0, "magnetic_order": "none"}, "notes_on_the_results": {"notes": ["The undoped crystal's own electrons and holes change the coefficient by 10 μV/K or more up to 10¹⁸ per cm³ at 600 K and up to 10¹⁹ at 900 K, and the second set's often at heavier doping and lower temperature too. Those values, of which some even have their sign reversed, hang on the gap, and on giving electrons and holes the same relaxation time. r²SCAN usually makes a gap too narrow. HSE06 gives these bands a gap of 1.17 eV.", "The bands have a gap of 0.72 eV, against a gap of 0.73 eV without spin–orbit coupling.", "Within 0.3 eV of their top, the valence bands have maxima at Γ (one valley) and at Γ (one valley, 0.03 eV lower).", "The sums count the calculated bands' states within 1.2 eV of the band edges, with BoltzTraP2's limit on the Fermi function's argument (fd._FD_XMAX) set to 60. For the second set, our script finds the mean squared velocity at each energy in bins of 0.005 meV, on up to eight randomly shifted k-meshes.", "BoltzTraP2 interpolated the bands from 950 k-points that symmetry leaves distinct, and misses further points near the edges by about 1 meV. The crystal's lattice planes lie up to 11.4 Å apart, so each k-point near a band edge was put on a line of 16 across the zone, at right angles to those planes. As a check, the sums were repeated with lines of half as many, and with a Fourier series that is smoother from one line to the next, each time with other random shifts. That changes the given tables of Seebeck coefficients and conductivities by 5% or less, with a coefficient's size taken as at least 86 μV/K and at most 500.", "The undoped values hang on the gap, and the coefficient above all on the assumption that electrons and holes have the same relaxation time. At 600 and 900 K the two sets disagree even in its sign, so the bands alone don't settle it. At 300 K so few carriers cross the gap that they aren't given.", "The values without an axis are for grains of all orientations side by side. It can conduct under 5% as well along c as it does at best, so the coefficient there is of little use, and a few carriers of the other sign can set it.", "The remaining notes are on the crystal's structure and ground state.", "Learned potentials relaxed some other structures of this formula and put them higher, and DFT didn't calculate them, so one may still be lower.", "At its size, the gap in r²SCAN is typically 20 to 40% too narrow, by our tests, and can be under half the real one."]}, "run_times": {"this_property": ["r²SCAN+SOC single point with band energies, 3 runs (8 atoms, 98 k-points): from 8 s (bands at 42 k-points) to 17 s (bands at 178 k-points) on 16 vCPUs (AMD EPYC), summing to 39 s.", "r²SCAN+SOC single point with band energies, 3 runs (8 atoms, 98 k-points): from 55 s (bands at 221 k-points) to 98 s (bands at 222 k-points) on 4 vCPUs (Intel Xeon), summing to 3.8 min.", "BoltzTraP2, band interpolation and Boltzmann transport, 3 runs (8 atoms, 9 bands): from 18 s (486 irreducible k-points) to 42 s (950 irreducible k-points) on 4 vCPUs (AMD EPYC), summing to 92 s.", "BoltzTraP2, band interpolation and search for valleys (8 atoms, 9 bands, 291 irreducible k-points): 4 s on 4 vCPUs (Intel Xeon).", "Together these used 32 vCPU-minutes."]}}